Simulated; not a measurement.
{"formula": "Sc3AlO6", "space_group": "R-3", "property": "relaxed structure and formation energy", "method": {"name": "r²SCAN", "program": "dft", "known_error": "On oxides and halides in our tests, it missed measured formation enthalpies by 0.07 eV per atom and volumes by 1% on average. Its competing phases and elements may have used any of our builds. Put on one zero, their energies agreed within 0.13 meV per atom in nine of ten, but about one magnetic run in fifty ended in another state."}, "notes": ["A learned potential took the relaxation's first steps, and DFT finished it. No distortion of lower symmetry was looked for, except any that an order of spins or orbitals brings, so the crystal may be unstable against one.", "The hull is built from a list of measured and predicted phases of these elements, in the same method. Most of those were relaxed by a learned potential and then loosely by DFT, which in a few left the potential's cell as it was.", "In our tests the cohesive energies of 22 transition metals missed by 0.4 eV per atom on average, and a compound carries its elements' errors in proportion.", "A label such as Al1 counts that element's sites, in the structure's order.", "The formation energy is relative to hcp Sc (ferromagnetic in r²SCAN, unlike the real metal; the moments lower that metal by about 40 meV per Sc atom), fcc Al and O₂ molecules.", "The gap in r²SCAN is typically 20 to 30% too narrow, by our tests."], "structure": {"cell": {"a": 8.681, "c": 10.098}, "sites": [["Sc", "18f", 0.0423, 0.2679, 0.205], ["Al", "3a", 0, 0, 0], ["Al", "3b", 0, 0, 0.5], ["O", "18f", 0.0269, 0.1846, 0.8843], ["O", "18f", 0.0263, 0.202, 0.4011]], "relaxed_in": "r²SCAN", "before_relaxation": {"source": "a calculated one from the Alexandria database", "space_group": "R-3", "cell": {"a": 8.754, "c": 10.191}, "sites": [["Sc", "18f", 0.0419, 0.2677, 0.2055], ["Al", "3a", 0, 0, 0], ["Al", "3b", 0, 0, 0.5], ["O", "18f", 0.0268, 0.1845, 0.884], ["O", "18f", 0.0268, 0.2025, 0.4012]]}}, "values": {"formation_energy_eV_per_atom": -3.721, "energy_above_hull_meV_per_atom": 0, "cohesive_energy_eV_per_atom": 6.99, "band_gap_eV": 4.98, "gap_is_direct": false, "least_direct_gap_eV": 5.04, "density_g_per_cm3": 3.9, "volume_Å3_per_atom": 10.98, "magnetic_order": "none", "dimensions_of_bonding": 3, "is_polar": false, "nearest_neighbours_Å": {"Al–O": 1.9, "Sc–O": 2.05}, "neighbours": {"Sc": "6 O at 2.05 to 2.18 Å", "Al1": "6 O at 1.90 Å [AlO₆ octahedron, angles 86 to 94°]", "Al2": "6 O at 1.93 Å [AlO₆ octahedron, angles 84 to 96°]", "O1": "1 Al at 1.90 Å and 3 Sc (1 at 2.08, 1 at 2.11 and 1 at 2.14 Å)", "O2": "1 Al at 1.93 Å and 3 Sc (1 at 2.05, 1 at 2.16 and 1 at 2.18 Å)"}, "shortest_distances_of_other_pairs_Å": {"Sc–Al": 3.0, "Sc–Sc": 3.2}, "lowest_mixture_of_other_formulas": [{"formula": "Sc2O3", "space_group": "Ia-3", "share_of_atoms": 0.75, "formation_energy_eV_per_atom": -3.857, "structure_is_from": "the Materials Project"}, {"formula": "Al2O3", "space_group": "R-3c", "share_of_atoms": 0.25, "formation_energy_eV_per_atom": -3.308, "structure_is_from": "the Materials Project"}], "energy_above_that_mixture_meV_per_atom": -1}, "notes_on_the_results": {"notes": ["Through its 6 O, Sc shares edges with 4 Sc and 2 Al, and corners with 4 Sc (Sc–O–Sc 119 to 124°) and 2 Al. Through its 6 O, each Al shares edges with 6 Sc, and corners with 6 Sc.", "Learned potentials relaxed some other structures of this formula and put them higher, and DFT didn't calculate them. The nearest is in space group Cmc2_1, and is estimated to lie about 70 meV per atom higher.", "The relaxed crystal is itself among the listed phases, one from Alexandria.", "No moments survive from a start with parallel spins.", "The band gap is indirect, from the zone-boundary point k = (0.5, 0.5, 0) to Γ. The least direct gap lies at Γ. Here k is in the reciprocal axes of the conventional cell."]}, "run_times": {"relaxation_and_ground_state": ["The learned potential PET-MAD, first guess at the structure, which DFT may not use (20 atoms): 16 s on 4 vCPUs (AMD EPYC).", "r²SCAN single point, 2 runs (20 atoms): 12 s (54 k-points, spin-polarised) and 12 s (196 k-points) on 4 vCPUs (AMD EPYC).", "r²SCAN relaxation (20 atoms, 54 k-points, 5 steps): 11 s on 4 vCPUs (Intel Xeon 6975P-C).", "r²SCAN single point with band energies (20 atoms, 54 k-points, bands at 63 k-points): 6 s on 16 vCPUs (AMD EPYC).", "r²SCAN single point with band energies, 2 runs (20 atoms, 54 k-points): 6 s (bands at 15 k-points) and 16 s (bands at 25 k-points) on 4 vCPUs (AMD EPYC).", "Together these used 6.5 vCPU-minutes."]}}